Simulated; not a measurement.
{"formula": "Sr3Au", "space_group": "Cmcm", "property": "Bader charges", "method": {"name": "r²SCAN+rVV10, with Bader's analysis of the density", "program": "our DFT code", "known_error": "In our tests on over 100 crystals, our DFT code's and VASP's mean charges of an element differed by 0.01 e in the median, and by about 0.3 e at most, in perchlorates, where our DFT code's match a calculation with all the electrons."}, "notes": ["A Bader charge is not an oxidation state: in a salt it's usually smaller, and in an alloy it also counts how the atoms share the space.", "Our own script averages the atoms' charges, and gives any maximum of the density on a bond between two like atoms of a non-metal or metalloid to those atoms.", "Electrons between the atoms, as in an electride, count as an atom's unless the density has a maximum there.", "The values leave out spin–orbit coupling."], "caution": "The crystal's structure or ground state is in some doubt; see the notes after the results.", "structure": {"cell": {"a": 4.329, "b": 14.265, "c": 10.49}, "sites": [["Sr", "4c", 0, 0.0841, 0.25], ["Sr", "8f", 0, 0.3541, 0.0694], ["Au", "4c", 0, 0.7466, 0.25]], "relaxed_in": "r²SCAN+rVV10", "starting_structure": "a calculated one from the Alexandria database"}, "values": {"mean_charges_e": {"Sr": 0.81, "Au": -2.42}, "mean_basin_volumes_Å3": {"Sr": 35.2, "Au": 56.3}}, "ground_state": {"method": "r²SCAN+rVV10", "program": "our DFT code", "energy_above_hull_meV_per_atom": 13, "magnetic_order": "none"}, "notes_on_the_results": {"notes": ["The remaining notes are on the crystal's structure and ground state.", "Another structure of this formula, one built by analogy with a form of Eu₃Au, in space group Pnma, lies 6 meV per atom below the crystal.", "No moments are counted, by the atomic spheres and the net moment, but the run that gives the ground state's energy is spin-polarised, which the real crystal may not be. Its spin density's absolute value adds up to 0.19 μB per atom. Other results here may be for a state without spin."]}, "run_times": {"this_property": ["Our DFT code, r²SCAN+rVV10 single point with Bader charges (8 atoms, 288 k-points, spin-polarised): 44 s on 16 vCPUs (AMD EPYC)."]}}